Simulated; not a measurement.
{"formula": "Ba2InAlTe5", "space_group": "Cmc2_1", "property": "phonon spectrum", "method": {"name": "harmonic phonons by finite displacements in r²SCAN+rVV10", "program": "The DFT code for the forces and phonopy 4.13 for the dynamical matrices, with our own scripts for the force constants, their interpolation and the sums", "known_error": "In our tests of r²SCAN on insulators without moments, the highest optical frequency at Γ, without any longitudinal shift, was typically 1.3% from the measured one (91 crystals) and the entropy at 298 K 1.2% (62), with nine in ten within about 6 and 4%, but one soft polar mode was 30% too low. Those tests had phonopy's usual interpolation, and not this one, which hasn't been tested against measurement. It's least sure for the softest sound waves, which it can make too stiff or too soft, and so for the displacements, above all in layers, chains or molecules."}, "notes": ["The force constants are from frozen waves at 6 distinct wavevectors, on a superlattice that is at least 8 Å across.", "The LO–TO splitting is from Born charges and ε∞ found by perturbation theory with r²SCAN.", "On a superlattice under 10 Å across the displacements may be off by 5% or more, since it has few of the long waves on which they rest.", "The sums over the modes are given whether or not the crystal survives to each temperature, and leave out anharmonicity and thermal expansion.", "An instability between the calculated wavevectors could be missed, as could a weak one to a uniform strain.", "The Debye temperature is that of a Debye spectrum with the same mean frequency, and can lie far from the usual one, which rests on the sound waves.", "Wavevectors q are in the reciprocal axes of the conventional cell. After ≡ comes the shortest equivalent one.", "The values leave out spin–orbit coupling.", "The remaining notes are on the crystal's structure and ground state.", "Without spin–orbit coupling, a narrow gap in r²SCAN+rVV10 of a compound of Sb, Te, Hg or Tl can be too wide as well as too narrow.", "With spin–orbit coupling a gap in r²SCAN+rVV10 is usually too narrow, so it needn't be nearer the real one than the gap without."], "values": {"has_imaginary_modes": false, "highest_frequency_cm-1": 349, "optical_frequencies_at_gamma_cm-1": [21, 30, 33, 39, 39, 40, 46, 47, 50, 51, 51, 52, 55, 57, 58, 59, 62, 65, 78, 79, 80, 83, 84, 88, 92, 95, 98, 98, 102, 103, 106, 111, 113, 113, 113, 118, 122, 123, 126, 132, 133, 138, 141, 160, 162, 258, 261, 280, 284, 340, 348], "frequencies_at_zone_boundary_cm-1": {"q = (0, 0, 1/2)": [19, 19, 20, 20, 35, 35, 38, 38, 42, 42, 45, 45, 49, 49, 52, 52, 59, 59, 60, 60, 70, 70, 79, 79, 86, 86, 92, 92, 96, 96, 101, 101, 105, 105, 112, 112, 117, 117, 119, 119, 127, 127, 134, 134, 143, 143, 161, 161, 260, 260, 282, 282, 347, 347], "q = (1, 0, 0) ≡ (0, 1, 0)": [19, 20, 25, 26, 28, 28, 34, 37, 39, 45, 45, 48, 52, 52, 53, 56, 57, 60, 61, 62, 65, 67, 76, 80, 83, 84, 88, 89, 97, 99, 102, 104, 105, 106, 109, 110, 114, 115, 118, 123, 125, 127, 135, 136, 137, 144, 163, 167, 258, 261, 288, 289, 340, 349], "q = (1, 0, 1/2) ≡ (0, 1, 1/2)": [24, 24, 26, 26, 32, 32, 35, 35, 44, 44, 47, 47, 48, 48, 52, 52, 58, 58, 65, 65, 68, 68, 71, 71, 84, 84, 93, 93, 96, 96, 102, 102, 104, 104, 112, 112, 115, 115, 122, 122, 125, 125, 134, 134, 142, 142, 165, 165, 260, 260, 286, 286, 346, 346], "q = (1/2, 1/2, 0)": [38, 41, 42, 44, 45, 46, 49, 50, 55, 58, 59, 60, 62, 67, 69, 70, 72, 73, 75, 75, 80, 80, 85, 87, 89, 90, 93, 94, 98, 100, 104, 104, 111, 112, 118, 119, 120, 120, 122, 123, 128, 128, 133, 134, 136, 139, 157, 157, 270, 271, 291, 299, 311, 312], "q = (1/2, 1/2, 1/2)": [40, 40, 42, 42, 46, 46, 51, 51, 58, 58, 60, 60, 63, 63, 68, 68, 70, 70, 74, 74, 81, 81, 88, 88, 91, 91, 94, 94, 99, 99, 101, 101, 113, 113, 118, 118, 120, 120, 122, 122, 129, 129, 134, 134, 138, 138, 157, 157, 270, 270, 295, 295, 312, 312]}, "dispersion_cm-1": {"(ζ, 0, 0)": {"ζ = 0": [0, 0, 0, 21, 30, 33, 39, 39, 42, 46, 47, 50, 51, 52, 52, 55, 57, 58, 59, 62, 65, 78, 79, 81, 83, 84, 88, 92, 95, 98, 99, 102, 103, 106, 113, 113, 113, 118, 122, 123, 126, 132, 133, 138, 139, 141, 160, 162, 258, 274, 280, 284, 340, 348], "ζ = 1/2*": [38, 41, 42, 45, 45, 47, 48, 50, 57, 57, 59, 61, 61, 65, 69, 70, 73, 74, 75, 76, 79, 80, 85, 87, 88, 91, 93, 95, 97, 100, 103, 105, 109, 114, 117, 119, 120, 121, 122, 123, 128, 128, 133, 134, 136, 139, 157, 157, 270, 271, 291, 299, 311, 312], "ζ = 1": [19, 20, 25, 26, 28, 28, 34, 37, 39, 45, 45, 48, 52, 52, 53, 56, 57, 60, 61, 62, 65, 67, 76, 80, 83, 84, 88, 89, 97, 99, 102, 104, 105, 106, 109, 110, 114, 115, 118, 123, 125, 127, 135, 136, 137, 144, 163, 167, 258, 261, 288, 289, 340, 349]}, "(0, ζ, 0)": {"ζ = 0": [0, 0, 0, 21, 30, 33, 39, 39, 40, 46, 47, 50, 51, 52, 54, 55, 57, 58, 59, 62, 65, 79, 79, 80, 83, 84, 88, 92, 95, 98, 99, 102, 103, 106, 111, 113, 113, 115, 118, 123, 125, 129, 132, 138, 139, 143, 160, 167, 258, 261, 284, 291, 340, 348], "ζ = 1/2*": [12, 14, 20, 20, 29, 31, 35, 36, 43, 45, 48, 48, 50, 51, 52, 57, 57, 61, 62, 62, 64, 70, 80, 80, 84, 84, 88, 89, 97, 99, 100, 102, 105, 105, 110, 112, 114, 115, 118, 122, 125, 128, 134, 137, 138, 143, 162, 167, 258, 261, 285, 290, 340, 349], "ζ = 1": [19, 20, 25, 26, 28, 28, 34, 37, 39, 45, 45, 48, 52, 52, 53, 56, 57, 60, 61, 62, 65, 67, 76, 80, 83, 84, 88, 89, 97, 99, 102, 104, 105, 106, 109, 110, 114, 115, 118, 123, 125, 127, 135, 136, 137, 144, 163, 167, 258, 261, 288, 289, 340, 349]}, "(0, 0, ζ)": {"ζ = 0": [0, 0, 0, 21, 30, 33, 39, 39, 40, 47, 47, 50, 51, 51, 52, 57, 58, 58, 59, 62, 65, 78, 80, 80, 83, 84, 88, 92, 97, 98, 99, 102, 103, 106, 111, 113, 113, 118, 121, 122, 126, 128, 133, 135, 141, 144, 161, 162, 258, 261, 280, 284, 346, 348], "ζ = 1/4*": [9, 12, 19, 22, 26, 36, 39, 40, 42, 45, 46, 48, 50, 50, 52, 55, 58, 59, 59, 62, 64, 76, 78, 79, 84, 87, 88, 94, 96, 96, 100, 102, 103, 106, 111, 112, 114, 118, 120, 121, 126, 128, 133, 135, 142, 144, 161, 161, 259, 261, 280, 283, 346, 348], "ζ = 1/2": [19, 19, 20, 20, 35, 35, 38, 38, 42, 42, 45, 45, 49, 49, 52, 52, 59, 59, 60, 60, 70, 70, 79, 79, 86, 86, 92, 92, 96, 96, 101, 101, 105, 105, 112, 112, 117, 117, 119, 119, 127, 127, 134, 134, 143, 143, 161, 161, 260, 260, 282, 282, 347, 347]}}, "density_of_states": {"bin_width_cm-1": 20, "percent_of_modes": [1, 7, 18, 15, 14, 16, 14, 3, 1, 0, 0, 0, 0, 4, 4, 1, 1, 1]}, "mean_frequency_cm-1": 110, "mean_frequency_by_element_cm-1": {"Ba": 81, "In": 97, "Al": 270, "Te": 91}, "debye_temperature_of_the_mean_frequency_K": 210, "widest_gap_cm-1": 91, "branch_groups": [{"branches": 46, "range_cm-1": [0, 144], "kinetic_energy_percent": {"Te": 62, "Ba": 26, "In": 11}}, {"branches": 2, "range_cm-1": [157, 167], "kinetic_energy_percent": {"In": 51, "Te": 48}}, {"branches": 4, "range_cm-1": [258, 299], "kinetic_energy_percent": {"Al": 89, "Te": 11}}, {"branches": 2, "range_cm-1": [311, 349], "kinetic_energy_percent": {"Al": 89, "Te": 11}}], "zero_point_energy_meV_per_atom": 20.4, "vibrational_free_energy_meV_per_atom": {"50 K": 19, "100 K": 10, "200 K": -20, "298 K": -62, "600 K": -236, "1000 K": -526}, "vibrational_entropy_J_per_K_mol_atoms": {"50 K": 9.5, "100 K": 21.3, "200 K": 36.5, "298 K": 46.0, "600 K": 63.1, "1000 K": 75.8}, "isochoric_heat_capacity_J_per_K_mol_atoms": {"50 K": 13.7, "100 K": 20.0, "200 K": 23.3, "298 K": 24.1, "600 K": 24.7, "1000 K": 24.9}, "isochoric_specific_heat_at_298_K_J_per_g_K": 0.206, "mean_on_site_force_constant_N_per_m": {"Ba": 61, "In": 77, "Al": 125, "Te": 78}, "rms_displacement_along_one_axis_at_298_K_Å": {"Ba": 0.122, "In": 0.132, "Al": 0.118, "Te": 0.123}, "rms_displacement_along_one_axis_at_0_K_Å": {"Ba": 0.043, "In": 0.045, "Al": 0.055, "Te": 0.043}, "rms_displacement_by_axis_at_298_K_Å": {"Ba": {"a": 0.104, "b": 0.131, "c": 0.129}, "In": {"a": 0.116, "b": 0.137, "c": 0.14}, "Al": {"a": 0.11, "b": 0.127, "c": 0.116}, "Te": {"a": 0.123, "b": 0.126, "c": 0.12}}}, "structure": {"cell": {"a": 4.383, "b": 21.186, "c": 13.645}, "sites": [["Ba", "4a", 0, 0.1143, 0], ["Ba", "4a", 0, 0.1195, 0.3861], ["In", "4a", 0, 0.2279, 0.6598], ["Al", "4a", 0, 0.4344, 0.2364], ["Te", "4a", 0, 0.043, 0.6301], ["Te", "4a", 0, 0.2813, 0.0152], ["Te", "4a", 0, 0.3153, 0.301], ["Te", "4a", 0, 0.3581, 0.692], ["Te", "4a", 0, 0.4946, 0.4012]], "relaxed_in": "r²SCAN+rVV10", "starting_structure": "a calculated one from the Alexandria database"}, "ground_state": {"method": "r²SCAN+rVV10", "program": "dft", "energy_above_hull_meV_per_atom": 40, "magnetic_order": "none"}, "notes_on_the_results": {"notes": ["For the interpolation, each force constant, apart from the dipoles' part, which is summed by Ewald's method, is shared among its pair's periodic images, with weights that fall as the seventh power of their distance, and the shares are then adjusted to meet Born and Huang's conditions of rotational invariance and zero stress. That leaves the modes at the superlattice's own wavevectors as they were calculated.", "The optical frequencies at Γ are without the shift of the longitudinal modes, which takes none above the highest.", "The zone's boundary is listed only where a wave doubles the cell. The softest mode there has 58% of its kinetic energy on Te, 28% on Ba and 11% on In, and moves the atoms mostly along b.", "The dispersion's lines are in the reciprocal axes of the conventional cell, and run from Γ up to the wave that doubles the primitive cell. A point with * is interpolated, which is least sure for the lowest branches, and can make a real mode imaginary, or an imaginary one real. At ζ = 0 the longitudinal modes have their shift for that direction. On a superlattice under 10 Å across, a low mode with * can be off by half or more, as one was in our test of HfVGe."]}, "run_times": {"this_property": ["r²SCAN+rVV10 single point, 145 runs: from 22 s (18 atoms, 64 k-points) to 3.5 min (36 atoms, 32 k-points) on 16 vCPUs, summing to 3.1 h.", "r²SCAN DFPT permittivity and Born charges with their ground state (18 atoms, 40 k-points, further k-points of its own for the field's response): 3.5 min on 16 vCPUs (Intel Xeon).", "phonopy, phonon spectrum and thermal properties from given force constants (18 atoms): 3 s on 4 vCPUs (AMD EPYC).", "phonopy, phonon spectrum and thermal properties from given force constants (18 atoms): 25 s on 1 vCPU (Intel Xeon).", "phonopy, phonon density of states from given force constants (18 atoms): 7 s on 1 vCPU (Intel Xeon).", "phonopy, phonon dispersion from given force constants (18 atoms): 1 s on 1 vCPU (Intel Xeon).", "Together these used 51 vCPU-hours."]}}